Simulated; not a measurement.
{"formula": "LaAuOSe", "space_group": "Cmme", "property": "Mössbauer parameters", "of": {"nucleus": "197Au"}, "method": {"name": "r²SCAN", "program": "dft", "known_error": "Those of linear gold(I) were 11 to 38% too small, and those of square-planar gold(III) up to 1.9 mm/s off, most of all where the measured one is near zero."}, "notes": ["Spin–orbit coupling is left out, which can move the gradients at and beside Au. In our tests it moved some heavy elements' by next to nothing, and Bi's in Bi₂Se₃ by over half.", "The remaining notes are on the crystal's structure and ground state.", "In our tests on compounds of Rh, Ir, Pd, Pt or Au with oxygen or a halogen, the gap in r²SCAN was typically 30 to 50% narrower than HSE06's, which may itself be too wide."], "values": {"sites": {"Au": {"isomer_shift_mm_per_s": null, "quadrupole_splitting_mm_per_s": -3.38, "Vzz_1e21_V_per_m2": -30.3, "asymmetry": 0.56, "Vzz_axis": "towards a neighbouring Se"}}}, "structure": {"cell": {"a": 5.89, "b": 5.915, "c": 9.538}, "sites": [["La", "4g", 0, 0.25, 0.3747], ["Au", "4e", 0.25, 0.25, 0], ["O", "4b", 0.25, 0, 0.5], ["Se", "4g", 0, 0.25, 0.7895]], "relaxed_in": "r²SCAN", "starting_structure": "a calculated one from the Open Quantum Materials Database"}, "ground_state": {"method": "r²SCAN", "program": "dft", "energy_above_hull_meV_per_atom": 0, "magnetic_order": "none"}, "notes_on_the_results": {"notes": ["The parameters are for atoms at rest. Velocities are for the γ ray of 77.3 keV. The splitting has the sign of eQVzz, for the ground level's tabulated quadrupole moment Q of +547 mb (Stone, IAEA, INDC(NDS)-0833, 2021).", "At Au the isomer shift comes out as +0.45 mm/s.", "By Löwdin's projections in the DFT code, Au's d orbitals hold 9.73 electrons, and dxy + dx²−y² − (dxz + dyz)/2 − dz² is +0.16, with z along the axis of Vzz. These counts move charge from anions to cations, so they compare only between sites with like neighbours, and to about 0.03 electron. A positive imbalance makes Vzz more positive, but uneven p orbitals, which aren't counted, often outweigh it.", "The isomer shift is against a source in Pt, from the density at the nucleus by a straight line that is fitted to the measured shifts of 12 sites. It misses those by nearly a fifth of their range, so the shift isn't given as a value."]}, "run_times": {"this_property": ["r²SCAN single point with electric field gradients (8 atoms, 256 k-points): 19 s on 4 vCPUs (Intel Xeon).", "r²SCAN single point (8 atoms, 256 k-points): 22 s on 4 vCPUs (AMD EPYC).", "Together these used 2.7 vCPU-minutes."]}}